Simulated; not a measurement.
{"series": "Guests making the same hops into vacancies of amorphous Ta₅₀N₃₂O₁₈: hop 1, between sites of Ta", "what_changes": "the guest", "about": "These values are gathered from the members' own records, and the series may have further members that aren't given here. A pair of members is compared in the methods that have both. The methods disagree on it if two put it in opposite orders, each by more than any stated margin, and it's otherwise too close to tell if one is within that margin. Signs are counted likewise. A percentage is null where the mean size is within the margin. Agreement between methods doesn't show that they're right.", "quantities": [{"quantity": "the energy of putting the guest on that site, against both elements, in eV", "methods_and_checks": ["Plane-wave PAW DFT, on paths that a learned potential proposed, in cells of 100 to 120 atoms that learned potentials quenched. The other methods are single points on them, and PBEsol's and RPBE's are scaled to their own volumes. This sort of host hasn't been checked. In metallic glasses, changes between guests in the main method's mean activation over the host's own atom missed those in measured activation energies of diffusion by 105% of their size. Sites differ, and one guest's barriers in one host scatter by a median 60% of their mean."], "members": [{"member": "Li", "r²SCAN": -0.28, "PBEsol": -0.06, "RPBE": -0.24}, {"member": "Be", "r²SCAN": 0.84, "PBEsol": 0.84, "RPBE": 0.89}, {"member": "B", "note": "With no vacancy beside it, the guest slid 1.3 Å off the site.", "r²SCAN": 1.7, "PBEsol": 1.89, "RPBE": 1.1}, {"member": "Na", "r²SCAN": 1.03, "PBEsol": 1.43, "RPBE": 1.23}, {"member": "Mg", "PBEsol": 0.34, "RPBE": 0.29}, {"member": "Al", "r²SCAN": 0.52, "PBEsol": 0.57, "RPBE": 0.71}, {"member": "Si", "PBEsol": 2.0, "RPBE": 1.97}, {"member": "P", "PBEsol": 1.48, "RPBE": 1.0}, {"member": "K", "r²SCAN": 3.37, "PBEsol": 3.58, "RPBE": 3.63}, {"member": "Ti", "r²SCAN": -1.22, "PBEsol": -1.13, "RPBE": -1.12}, {"member": "V", "r²SCAN": 0.0, "PBEsol": 0.1, "RPBE": 0.03}, {"member": "Cr"}, {"member": "Mn"}, {"member": "Fe"}, {"member": "Co"}, {"member": "Ni"}, {"member": "Cu", "r²SCAN": 1.92, "PBEsol": 2.0, "RPBE": 1.87}, {"member": "Zn", "r²SCAN": 1.89, "PBEsol": 1.99, "RPBE": 1.95}, {"member": "Ga", "r²SCAN": 2.29, "PBEsol": 2.13, "RPBE": 2.0}, {"member": "Ge", "r²SCAN": 2.65, "PBEsol": 2.44}, {"member": "Y", "r²SCAN": -0.68, "PBEsol": -0.59, "RPBE": -0.53}, {"member": "Zr", "r²SCAN": -1.11, "PBEsol": -1.05, "RPBE": -1.05}, {"member": "Nb", "r²SCAN": -0.1, "PBEsol": -0.08}, {"member": "Mo", "r²SCAN": 1.3, "PBEsol": 1.19}, {"member": "Ru", "r²SCAN": 2.14, "PBEsol": 2.26, "RPBE": 1.83}, {"member": "Rh", "r²SCAN": 1.85, "PBEsol": 1.81, "RPBE": 1.73}, {"member": "Pd", "r²SCAN": 1.98, "PBEsol": 1.93, "RPBE": 1.84}, {"member": "Ag", "r²SCAN": 3.12, "PBEsol": 3.13, "RPBE": 3.03}, {"member": "In", "r²SCAN": 3.15, "PBEsol": 3.17, "RPBE": 3.05}, {"member": "Sn", "r²SCAN": 3.3, "PBEsol": 3.19, "RPBE": 2.97}, {"member": "Sb", "r²SCAN": 3.61, "PBEsol": 3.39, "RPBE": 3.17}, {"member": "La", "r²SCAN": 0.97, "PBEsol": 0.99, "RPBE": 0.99}, {"member": "Hf", "r²SCAN": -1.08, "PBEsol": -1.02, "RPBE": -0.94}, {"member": "Re", "r²SCAN": 2.22, "PBEsol": 2.1, "RPBE": 1.87}, {"member": "Ir", "r²SCAN": 2.65, "PBEsol": 2.52, "RPBE": 2.42}, {"member": "Pt", "PBEsol": 2.21, "RPBE": 2.12}, {"member": "Au", "r²SCAN": 3.52, "PBEsol": 3.34, "RPBE": 3.29}, {"member": "Bi", "r²SCAN": 4.58, "PBEsol": 4.33, "RPBE": 4.13}]}, {"quantity": "the guest's binding to the vacancy, positive where they attract, in eV", "methods_and_checks": ["Plane-wave PAW DFT, on paths that a learned potential proposed, in cells of 100 to 120 atoms that learned potentials quenched. The other methods are single points on them, and PBEsol's and RPBE's are scaled to their own volumes. This sort of host hasn't been checked. In metallic glasses, changes between guests in the main method's mean activation over the host's own atom missed those in measured activation energies of diffusion by 105% of their size. Sites differ, and one guest's barriers in one host scatter by a median 60% of their mean."], "members": [{"member": "Li", "r²SCAN": 0.52, "PBEsol": 0.41, "RPBE": 0.6}, {"member": "Be", "r²SCAN": 0.62, "PBEsol": 0.46, "RPBE": 0.7}, {"member": "B", "note": "The guest's places with and without the vacancy are 3.1 Å apart, so the difference between two sites would count as binding."}, {"member": "Na", "r²SCAN": 0.59, "PBEsol": 0.52, "RPBE": 0.71}, {"member": "Mg", "r²SCAN": 0.56, "PBEsol": 0.45, "RPBE": 0.68}, {"member": "Al", "r²SCAN": 0.63, "PBEsol": 0.44, "RPBE": 0.74}, {"member": "Si", "note": "Its record lists a doubt.", "PBEsol": 0.33, "RPBE": 0.45}, {"member": "P", "note": "Its record lists a doubt.", "r²SCAN": 0.24, "PBEsol": 0.05, "RPBE": -0.02}, {"member": "K", "note": "The guest's places with and without the vacancy are 1.3 Å apart, so the difference between two sites might count as binding."}, {"member": "Ti", "r²SCAN": 0.31, "PBEsol": 0.32, "RPBE": 0.32}, {"member": "V", "r²SCAN": 0.38, "PBEsol": 0.24, "RPBE": 0.3}, {"member": "Cr"}, {"member": "Mn"}, {"member": "Fe"}, {"member": "Co"}, {"member": "Ni"}, {"member": "Cu", "r²SCAN": 0.52, "PBEsol": 0.4, "RPBE": 0.55}, {"member": "Zn", "PBEsol": 0.43, "RPBE": 0.64}, {"member": "Ga", "r²SCAN": 0.49, "RPBE": 0.24}, {"member": "Ge", "r²SCAN": 0.27, "PBEsol": 0.17, "RPBE": 0.19}, {"member": "Y", "r²SCAN": 0.79, "PBEsol": 0.59, "RPBE": 0.91}, {"member": "Zr", "r²SCAN": 0.33, "PBEsol": 0.3, "RPBE": 0.34}, {"member": "Nb", "r²SCAN": 0.05, "PBEsol": 0.02, "RPBE": 0.03}, {"member": "Mo", "note": "Its record lists a doubt.", "r²SCAN": 0.14, "PBEsol": 0.04, "RPBE": 0.1}, {"member": "Ru", "note": "The guest's places with and without the vacancy are 1.1 Å apart, so the difference between two sites might count as binding."}, {"member": "Rh", "note": "The guest's places with and without the vacancy are 1.1 Å apart, so the difference between two sites might count as binding."}, {"member": "Pd", "note": "Its record lists a doubt.", "r²SCAN": 0.52, "RPBE": 0.49}, {"member": "Ag", "note": "Its record lists a doubt.", "PBEsol": 0.43, "RPBE": 0.61}, {"member": "In", "r²SCAN": 0.44, "PBEsol": 0.26, "RPBE": 0.3}, {"member": "Sn", "r²SCAN": 0.12, "PBEsol": -0.03, "RPBE": 0.03}, {"member": "Sb", "note": "Its record lists a doubt.", "r²SCAN": 0.33, "PBEsol": 0.12, "RPBE": 0.16}, {"member": "La", "r²SCAN": 1.31, "PBEsol": 1.09, "RPBE": 1.47}, {"member": "Hf", "r²SCAN": 0.29, "PBEsol": 0.24, "RPBE": 0.32}, {"member": "Re", "r²SCAN": -0.05, "PBEsol": -0.15, "RPBE": -0.24}, {"member": "Ir", "note": "The guest's places with and without the vacancy are 1.3 Å apart, so the difference between two sites might count as binding."}, {"member": "Pt", "r²SCAN": 0.55, "PBEsol": 0.07, "RPBE": 0.47}, {"member": "Au", "note": "The guest's places with and without the vacancy are 3.6 Å apart, so the difference between two sites would count as binding."}, {"member": "Bi", "r²SCAN": 0.4, "PBEsol": 0.28, "RPBE": 0.31}]}, {"quantity": "the hop's barrier, in eV", "methods_and_checks": ["Plane-wave PAW DFT, on paths that a learned potential proposed, in cells of 100 to 120 atoms that learned potentials quenched. The other methods are single points on them, and PBEsol's and RPBE's are scaled to their own volumes. This sort of host hasn't been checked. In metallic glasses, changes between guests in the main method's mean activation over the host's own atom missed those in measured activation energies of diffusion by 105% of their size. Sites differ, and one guest's barriers in one host scatter by a median 60% of their mean."], "members": [{"member": "Li", "r²SCAN": 0.52, "PBEsol": 0.59, "RPBE": 0.27}, {"member": "Be", "r²SCAN": 0.91, "PBEsol": 0.98, "RPBE": 0.64}, {"member": "B", "note": "Its record lists a doubt.", "r²SCAN": 2.26, "PBEsol": 2.22, "RPBE": 2.04}, {"member": "Na", "r²SCAN": 0.33, "PBEsol": 0.4, "RPBE": -0.05}, {"member": "Mg", "r²SCAN": 0.41, "PBEsol": 0.52, "RPBE": 0.3}, {"member": "Al", "r²SCAN": 0.94, "RPBE": 0.61}, {"member": "Si", "note": "Its record lists a doubt.", "r²SCAN": 1.1, "PBEsol": 1.1, "RPBE": 0.97}, {"member": "P", "note": "Its record lists a doubt.", "r²SCAN": 3.16, "PBEsol": 2.88, "RPBE": 2.91}, {"member": "K", "note": "Its record lists a doubt.", "r²SCAN": 0.18, "PBEsol": 0.07, "RPBE": 0.08}, {"member": "Ti", "r²SCAN": 1.64, "PBEsol": 1.77, "RPBE": 1.32}, {"member": "V", "PBEsol": 1.88, "RPBE": 1.32}, {"member": "Cr"}, {"member": "Mn"}, {"member": "Fe"}, {"member": "Co"}, {"member": "Ni"}, {"member": "Cu", "PBEsol": 1.39, "RPBE": 0.95}, {"member": "Zn", "r²SCAN": 0.95, "PBEsol": 1.04, "RPBE": 0.6}, {"member": "Ga", "PBEsol": 1.14, "RPBE": 0.76}, {"member": "Ge", "PBEsol": 1.95, "RPBE": 2.11}, {"member": "Y", "r²SCAN": 0.76, "PBEsol": 0.75, "RPBE": 0.47}, {"member": "Zr", "r²SCAN": 1.37, "PBEsol": 1.45, "RPBE": 1.06}, {"member": "Nb", "r²SCAN": 2.1, "PBEsol": 2.12, "RPBE": 1.79}, {"member": "Mo", "note": "Its record lists a doubt.", "PBEsol": 2.37, "RPBE": 2.01}, {"member": "Ru", "note": "Its record lists a doubt.", "r²SCAN": 2.59, "PBEsol": 2.48, "RPBE": 2.69}, {"member": "Rh", "note": "Its record lists a doubt.", "r²SCAN": 2.14, "PBEsol": 1.94, "RPBE": 2.3}, {"member": "Pd", "note": "Its record lists a doubt.", "PBEsol": 2.3, "RPBE": 2.23}, {"member": "Ag", "note": "Its record lists a doubt.", "r²SCAN": 1.23, "PBEsol": 1.3, "RPBE": 0.89}, {"member": "In", "r²SCAN": 0.96, "PBEsol": 1.0, "RPBE": 0.6}, {"member": "Sn", "r²SCAN": 1.03, "PBEsol": 1.16}, {"member": "Sb", "note": "Its record lists a doubt.", "PBEsol": 1.67, "RPBE": 1.7}, {"member": "La", "r²SCAN": 0.77, "PBEsol": 0.74}, {"member": "Hf", "r²SCAN": 1.35, "PBEsol": 1.47, "RPBE": 1.04}, {"member": "Ta", "r²SCAN": 2.1, "PBEsol": 2.14, "RPBE": 1.8}, {"member": "Re", "r²SCAN": 2.88, "PBEsol": 2.86, "RPBE": 2.96}, {"member": "Ir", "note": "Its record lists a doubt.", "r²SCAN": 2.57, "RPBE": 2.76}, {"member": "Pt", "PBEsol": 3.3, "RPBE": 2.98}, {"member": "Au", "note": "Its record lists a doubt.", "r²SCAN": 2.92, "PBEsol": 3.05, "RPBE": 2.85}, {"member": "Bi", "r²SCAN": 1.29, "PBEsol": 1.13, "RPBE": 0.9}]}, {"quantity": "the energy of forming the vacancy beside the guest and making the hop, over that for the host's own atom, in eV", "methods_and_checks": ["Plane-wave PAW DFT, on paths that a learned potential proposed, in cells of 100 to 120 atoms that learned potentials quenched. The other methods are single points on them, and PBEsol's and RPBE's are scaled to their own volumes. This sort of host hasn't been checked. In metallic glasses, changes between guests in the main method's mean activation over the host's own atom missed those in measured activation energies of diffusion by 105% of their size. Sites differ, and one guest's barriers in one host scatter by a median 60% of their mean."], "members": [{"member": "Li", "r²SCAN": -2.09, "PBEsol": -1.97, "RPBE": -2.14}, {"member": "Be", "r²SCAN": -1.8, "PBEsol": -1.62, "RPBE": -1.87}, {"member": "B", "note": "The guest's places with and without the vacancy are 3.1 Å apart, so the difference between two sites would count as binding."}, {"member": "Na", "r²SCAN": -2.36, "PBEsol": -2.26, "RPBE": -2.56}, {"member": "Mg", "r²SCAN": -2.25, "RPBE": -2.18}, {"member": "Al", "r²SCAN": -1.79, "PBEsol": -1.75, "RPBE": -1.93}, {"member": "Si", "note": "Its record lists a doubt.", "PBEsol": -1.37, "RPBE": -1.28}, {"member": "P", "note": "Its record lists a doubt.", "RPBE": 1.13}, {"member": "K", "note": "The guest's places with and without the vacancy are 1.3 Å apart, so the difference between two sites might count as binding."}, {"member": "Ti", "r²SCAN": -0.77, "RPBE": -0.81}, {"member": "V", "r²SCAN": -1.06, "PBEsol": -0.5, "RPBE": -0.78}, {"member": "Cr"}, {"member": "Mn"}, {"member": "Fe"}, {"member": "Co"}, {"member": "Ni"}, {"member": "Cu", "r²SCAN": -1.45, "PBEsol": -1.14, "RPBE": -1.4}, {"member": "Zn", "r²SCAN": -1.73, "PBEsol": -1.52, "RPBE": -1.84}, {"member": "Ga", "PBEsol": -1.2, "RPBE": -1.28}, {"member": "Ge", "PBEsol": -0.36, "RPBE": 0.12}, {"member": "Y", "r²SCAN": -2.13, "PBEsol": -1.98, "RPBE": -2.25}, {"member": "Zr", "r²SCAN": -1.06, "PBEsol": -0.99, "RPBE": -1.08}, {"member": "Nb", "r²SCAN": -0.04, "PBEsol": -0.04, "RPBE": -0.04}, {"member": "Mo", "note": "Its record lists a doubt.", "PBEsol": 0.19}, {"member": "Ru", "note": "The guest's places with and without the vacancy are 1.1 Å apart, so the difference between two sites might count as binding."}, {"member": "Rh", "note": "The guest's places with and without the vacancy are 1.1 Å apart, so the difference between two sites might count as binding."}, {"member": "Pd", "note": "Its record lists a doubt.", "PBEsol": -0.03, "RPBE": -0.07}, {"member": "Ag", "note": "Its record lists a doubt.", "r²SCAN": -1.45, "PBEsol": -1.26, "RPBE": -1.53}, {"member": "In", "r²SCAN": -1.58, "PBEsol": -1.4, "RPBE": -1.51}, {"member": "Sn", "r²SCAN": -1.18, "PBEsol": -0.95, "RPBE": -1.15}, {"member": "Sb", "note": "Its record lists a doubt.", "RPBE": -0.26}, {"member": "La", "r²SCAN": -2.63, "PBEsol": -2.49, "RPBE": -2.76}, {"member": "Hf", "r²SCAN": -1.03, "PBEsol": -0.91, "RPBE": -1.08}, {"member": "Re", "r²SCAN": 0.84, "PBEsol": 0.88, "RPBE": 1.4}, {"member": "Ir", "note": "The guest's places with and without the vacancy are 1.3 Å apart, so the difference between two sites might count as binding."}, {"member": "Pt", "PBEsol": 1.1, "RPBE": 0.71}, {"member": "Au", "note": "The guest's places with and without the vacancy are 3.6 Å apart, so the difference between two sites would count as binding."}, {"member": "Bi", "r²SCAN": -1.21, "PBEsol": -1.29, "RPBE": -1.21}]}]}